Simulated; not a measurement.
{"formula": "Na3Ce3PaS8", "space_group": "R-3m", "property": "band gap", "method": {"name": "HSE06, without phonons or spin–orbit coupling", "program": "dft", "known_error": "We have no test on such magnets, and in our tests on four magnetic dioxides of actinides HSE06 missed the measured gap by 0.3 eV on average."}, "notes": ["Spin–orbit coupling, which is left out, splits a partly filled f shell, and may change this gap markedly.", "Coordinates of k are in the reciprocal axes of the conventional cell.", "The remaining notes are on the crystal's structure and ground state.", "Few compounds of Pa have been made, so a missing competing phase is likelier than usual.", "r²SCAN leaves the 4f electron of trivalent Ce at the Fermi level, which can make an insulator a metal. A partly filled 4f shell has several states in r²SCAN, and a calculation can end in one that is up to 0.1 eV per atom above the lowest.", "A partly filled 5f shell has several states in r²SCAN, and a calculation can end in one that is up to 0.1 eV per atom above the lowest, with another gap and another ranking of the magnetic orders.", "r²SCAN puts the filled 5f levels of protactinium too high and the empty ones too low, so the real gap may be much wider than r²SCAN's.", "r²SCAN+rVV10 can choose the wrong magnetic order, or give one to a crystal that really has none."], "caution": "The crystal's structure or ground state is in some doubt; see the notes after the results.", "structure": {"cell": {"a": 8.306, "c": 19.519}, "sites": [["Na", "9d", 0.5, 0, 0.5], ["Ce", "9e", 0.5, 0, 0], ["Pa", "3a", 0, 0, 0], ["S", "6c", 0, 0, 0.2544], ["S", "18h", 0.1596, 0.8404, 0.0763]], "relaxed_in": "r²SCAN+rVV10", "starting_structure": "a calculated one from the Alexandria database"}, "values": {"band_gap_eV": 1.61, "gap_type": "direct", "valence_top_at": "Γ", "conduction_bottom_at": "Γ", "least_direct_gap_eV": 1.61, "band_gap_with_spin_orbit_eV": null}, "ground_state": {"method": "r²SCAN+rVV10", "program": "dft", "energy_above_hull_meV_per_atom": 41, "band_gap_eV": 0.43, "band_gap_with_spin_orbit_eV": 0.32, "magnetic_order": "ferromagnetic", "kind_of_order_is_decided_in_this_method": false}, "notes_on_the_results": {"notes": ["Both edges belong to the majority spin.", "The valence bands are as high at the zone-boundary point k = (0, 0, 1.5), to within 0.01 eV.", "HSE06 with spin–orbit coupling isn't set up here for magnets. The change that the coupling makes in r²SCAN+rVV10 would leave a gap of 1.50 eV, but what it does to this partly filled shell there needn't hold in HSE06.", "The remaining notes are on the crystal's structure and ground state.", "The ground state's moments on protactinium are the spins alone, without the orbital moments that spin–orbit coupling brings. The real moments on protactinium, and their order, may be quite different, or they may vanish.", "The magnetic order is undecided, since the runs disagree on how the lowest states rank.", "The magnetic order is in doubt, since the runs that ranked the orders may have filled the orbitals differently."]}, "run_times": {"this_property": ["HSE06 single point with band energies, 2 runs (15 atoms, 3×3×3 k-mesh, bands at 4 k-points, spin-polarised): 4.7 to 6.7 min each on 16 vCPUs (Intel Xeon).", "PBEsol+U single point, 6 runs (15 atoms, 9 k-points, spin-polarised): 18 s to 9.3 min each on 4 vCPUs (Intel Xeon), summing to 23 min.", "PBEsol+U search for the lowest filling of the orbitals (15 atoms, 9 k-points, spin-polarised, light settings): 89 s on 4 vCPUs (Intel Xeon).", "Together these used 4.7 vCPU-hours."]}}